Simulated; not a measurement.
{"formula": "LaRh3Si2", "space_group": "Imma", "property": "optical response and colour of a metal", "method": {"name": "r²SCAN", "program": "our DFT code", "known_error": "In our tests on 21 metals, its reflectance near 633 nm missed the measured one by 4 percentage points in the median, but by 19 to 28 in copper, TiN and AuAl₂, and in an earlier test by 38 in VN."}, "notes": ["The spectrum is that of independent particles, without local fields or spin–orbit coupling. The free electrons' damping isn't calculated, but taken as 0.1 eV. The transitions between bands are smeared by 0.1 eV, and their lifetimes, which would smooth peaks and dips, are left out.", "A reflectance is a flat surface's at normal incidence, and the colour is that of its mirror reflection in daylight. They and ε are means over polarisations. The film is free-standing and has that mean ε, and the sunlight is AM1.5G. The sphere is far smaller than the wavelength, and a value for a range is a mean over photon energy.", "r²SCAN misplaces the f levels of La, so the transitions from or to them are unreliable.", "The lowest plasmon is taken as the first energy at which ε₁ rises through zero with an ε₂ under 2, or under 5 if that zero is sharp. The strongest peak of energy loss can lie far higher. Over 8 eV ε₁ often grazes zero, so the plasmon can be many eV wide, and another zero could have counted. Its energy hasn't been tested against measurement."], "structure": {"cell": {"a": 7.143, "b": 9.804, "c": 5.628}, "sites": [["La", "4e", 0, 0.25, 0.7095], ["Rh", "4c", 0.25, 0.25, 0.25], ["Rh", "8f", 0.2838, 0, 0], ["Si", "8h", 0, 0.0776, 0.1975]], "relaxed_in": "r²SCAN", "starting_structure": "a calculated one from the Materials Project"}, "values": {"unscreened_plasma_energy_of_free_electrons_eV": 2.63, "least_unscreened_plasma_energy_over_polarisations_eV": 2.03, "polarisation_of_plasmon_and_onset": "along a", "lowest_plasmon_eV": 16.02, "interband_onset_eV": null, "reflectance_percent": {"450 nm": 44, "550 nm": 53, "633 nm": 53, "650 nm": 52}, "permittivity_at_633_nm": {"ε1": 4.1, "ε2": 22}, "interband_ε2": {"0.5 eV": 36, "0.75 eV": 40, "1 eV": 32, "1.25 eV": 25, "1.5 eV": 26, "2 eV": 22, "3 eV": 12, "5 eV": 8.9}, "colour_CIELAB": {"L*": 77, "a*": -2, "b*": 8, "C*": 8}, "sunlight_absorbed_by_an_opaque_piece_percent": 47, "daylight_through_a_10_nm_film_percent": 24, "width_of_hyperbolic_range_eV": 0.0, "absorption_of_a_small_sphere_in_water_um2_per_um3": {"400 to 700 nm": 15, "700 to 1350 nm": 4.6}, "mean_interband_ε2_from_800_to_2500_nm": 32}, "ground_state": {"method": "r²SCAN", "program": "our DFT code", "energy_above_hull_meV_per_atom": 0, "magnetic_order": "none"}, "notes_on_the_results": {"notes": ["The free electrons' plasma energy is 2.63 eV (3.3 along a, 2.4 along b and 2.0 along c). The plasmon is given for light polarised along a, where the crystal conducts best. That polarisation's ε₁ first rises through zero at 0.56 eV, but with an ε₂ of 52 that is too damped to count as a plasmon. The lowest zero that is sharp, or has little loss, is the plasmon at 16.02 eV.", "Up to 8 eV, the mean ε₂ of the transitions between bands has a local peak of 44 at 0.7 eV. For light polarised along a, the ε₂ of the transitions between bands is already over 1 at 0.3 eV, the lowest energy that is looked at, so no onset is given. A clear window, in which it stays under 1 just above the plasmon, is looked for only where the plasmon lies under 5 eV.", "At 633 nm, by axis, ε is −1.5 + 27i along a, 4.6 + 20i along b and 9.1 + 20i along c. Depending on the polarisation, it reflects 60% along a, 50% along b and 49% along c, a contrast of 11 points.", "The absorption of a small sphere of it in water has no strong, clear peak between 0.5 and 5 eV, but rises to 49 μm² per μm³ by 5 eV. The sphere's plasmon needs ε₁ near −3.5 and a small ε₂.", "From 4.73 eV to 7.51 eV, ε₁ is negative for one polarisation and positive for another, and that is the widest of several such stretches. But to count as hyperbolic it has to be larger in size than ε₂ in both, and no such range is 0.05 eV wide. Within that stretch it comes nearest at 6.60 eV, where ε is −1.3 + 7.1i along a, 0.76 + 7.4i along b and 2.5 + 7.1i along c.", "The remaining notes are on the crystal's structure and ground state.", "An estimate puts this formula's other structure higher. It rests on a stored DFT result in ABINIT's r²SCAN, shifted by a fit to the scale of our DFT code's r²SCAN. Only the shift depends on a structure that a learned potential relaxed."]}, "run_times": {"this_property": ["Our DFT code, r²SCAN single point with independent-particle optics (12 atoms, 360 k-points, 113 empty bands): 21 min on 4 vCPUs (AMD EPYC)."]}}